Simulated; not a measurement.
{"formula": "Ti2NbIr", "space_group": "P4_2/mmc", "property": "electric field gradients and quadrupole couplings", "method": {"name": "r²SCAN", "program": "dft", "known_error": "These runs use the DFT code's usual PAW data, as the ground state did."}, "notes": ["The gradients are for atoms at rest. Vzz is the tensor's principal value of largest size. A coupling is the size of eQVzz/h, for the isotope's tabulated quadrupole moment Q (Stone, IAEA, INDC(NDS)-0833, 2021).", "Spin–orbit coupling is left out, which can move the gradients at and beside Ir. In our tests it moved some heavy elements' by next to nothing, and Bi's in Bi₂Se₃ by over half.", "The gradients are those of the magnetic state, whose order, uneven filling of the orbitals or slight distortion can give a site a gradient or an asymmetry that the structure's symmetry forbids. Where it makes a site's atoms differ, the largest is given. An NQR line leaves out the hyperfine field of that order, which would split it."], "caution": "Some of these results are doubtful; see the notes after them.", "values": {"sites": {"Ti": {"Vzz_1e21_V_per_m2": 4.51, "asymmetry": 0.0, "isotope": "49Ti", "quadrupole_coupling_size_MHz": 26.9, "highest_NQR_line_MHz": 5.77}, "Nb": {"Vzz_1e21_V_per_m2": 14.9, "asymmetry": 0.0, "isotope": "93Nb", "quadrupole_coupling_size_MHz": 115, "highest_NQR_line_MHz": 19.2}, "Ir": {"Vzz_1e21_V_per_m2": 6.4, "asymmetry": 0.48, "Vzz_axis": "at right angles to c", "isotope": "191Ir", "quadrupole_coupling_size_MHz": 126, "highest_NQR_line_MHz": 65.6}}}, "structure": {"cell": {"a": 5.071, "c": 5.02}, "sites": [["Ti", "4j", 0.2492, 0, 0], ["Nb", "2f", 0.5, 0.5, 0.25], ["Ir", "2c", 0, 0.5, 0]], "relaxed_in": "r²SCAN", "starting_structure": "a calculated one from the Open Quantum Materials Database"}, "ground_state": {"method": "r²SCAN", "program": "dft", "energy_above_hull_meV_per_atom": 0, "magnetic_order": "antiferromagnetic", "kind_of_order_is_decided_in_this_method": false}, "notes_on_the_results": {"notes": ["By Löwdin's projections in the DFT code, Ir's d orbitals hold 7.90 electrons, and dxy + dx²−y² − (dxz + dyz)/2 − dz² is +0.01, with z along the axis of Vzz. These counts move charge from anions to cations, so they compare only between sites with like neighbours, and to about 0.03 electron. A positive imbalance makes Vzz more positive, but uneven p orbitals, which aren't counted, often outweigh it.", "The gradient at Ir is less sure than the known error says.", "At Ti and Nb, a coarser mesh of k-points may change the gradient by up to a quarter, or by 0.04 × 10²¹ V/m² where it is small.", "The remaining notes are on the crystal's structure and ground state.", "The magnetic order is undecided, since the lowest states are too close to rank with confidence. DFT often gives a metal weak moments that the real one lacks, so this one's may not be real."]}, "run_times": {"this_property": ["r²SCAN single point with electric field gradients (8 atoms, 3,136 k-points, spin-polarised): 3.0 min on 16 vCPUs (Intel Xeon).", "r²SCAN single point with electric field gradients on a coarser k-mesh as a check (8 atoms, 1,458 k-points, spin-polarised): 2.3 min on 4 vCPUs (Intel Xeon).", "r²SCAN single point (8 atoms, 686 k-points, spin-polarised): 34 s on 16 vCPUs (AMD EPYC).", "Together these used 66 vCPU-minutes."]}}